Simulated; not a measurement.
{"formula": "Y3As2Te", "space_group": "P-3m1", "property": "optical response and colour of a metal", "method": {"name": "r²SCAN+rVV10", "program": "dft", "known_error": "In our tests on 21 metals, its reflectance near 633 nm missed the measured one by 4 percentage points in the median, but by 19 to 28 in copper, TiN and AuAl₂, and in an earlier test by 38 in VN."}, "notes": ["The spectrum is that of independent particles, without local fields or spin–orbit coupling. The free electrons' damping isn't calculated, but taken as 0.1 eV. The transitions between bands are smeared by 0.1 eV, and their lifetimes, which would smooth peaks and dips, are left out.", "A reflectance is a flat surface's at normal incidence, and the colour is that of its mirror reflection in daylight. They and ε are means over polarisations. The film is free-standing and has that mean ε, and the sunlight is AM1.5G. The sphere is far smaller than the wavelength, and a value for a range is a mean over photon energy.", "The lowest plasmon is taken as the first energy at which ε₁ rises through zero with an ε₂ under 2, or under 5 if that zero is sharp. The strongest peak of energy loss can lie far higher."], "values": {"unscreened_plasma_energy_of_free_electrons_eV": 3.46, "least_unscreened_plasma_energy_over_polarisations_eV": 2.15, "polarisation_of_plasmon_and_onset": "across c", "lowest_plasmon_eV": 1.32, "interband_onset_eV": 0.52, "width_of_clear_window_above_plasmon_eV": 0.0, "reflectance_percent": {"450 nm": 33, "550 nm": 27, "633 nm": 26, "650 nm": 25}, "permittivity_at_633_nm": {"ε1": 7.4, "ε2": 4.4}, "interband_ε2": {"0.5 eV": 0.71, "0.75 eV": 18, "1 eV": 11, "1.25 eV": 4.3, "1.5 eV": 2.8, "2 eV": 4.3, "3 eV": 8.8, "5 eV": 9.3}, "colour_CIELAB": {"L*": 59, "a*": 2, "b*": -8, "C*": 9}, "sunlight_absorbed_by_an_opaque_piece_percent": 63, "daylight_through_a_10_nm_film_percent": 58, "width_of_hyperbolic_range_eV": 0.3, "absorption_of_a_small_sphere_in_water_um2_per_um3": {"400 to 700 nm": 8.0, "700 to 1350 nm": 14}, "mean_interband_ε2_from_800_to_2500_nm": 8.5}, "structure": {"cell": {"a": 4.162, "c": 10.361}, "sites": [["Y", "1a", 0, 0, 0], ["Y", "2d", "1/3", "2/3", 0.3051], ["As", "2d", "1/3", "2/3", 0.8398], ["Te", "1b", 0, 0, 0.5]], "relaxed_in": "r²SCAN+rVV10", "starting_structure": "a calculated one from the Open Quantum Materials Database"}, "ground_state": {"method": "r²SCAN+rVV10", "program": "dft", "energy_above_hull_meV_per_atom": 1, "magnetic_order": "none"}, "notes_on_the_results": {"notes": ["The free electrons' plasma energy is 3.46 eV (4.0 across c and 2.2 along c). The plasmon is given for light polarised across c, where the crystal conducts best. With the transitions between bands, the lowest plasmon lies at 1.32 eV, where that polarisation's ε₁ rises through zero and ε₂, with the free electrons' part, is 2.2. With such a loss a zero counts only if its width is under a fifth of its energy, and this one's width is 0.24 eV, which depends on the assumed damping. By axis, the lowest plasmons are: 1.32 eV across c and none under 8 eV (a zero at 0.39 eV is too damped) along c.", "Up to 8 eV, the mean ε₂ of the transitions between bands has local peaks of 23 at 0.8 eV and 10 at 3.8 eV. For light polarised across c, the ε₂ of the transitions between bands first reaches 1 at 0.52 eV. It is over 1 at the plasmon, so no clear window, in which it would stay under 1, opens there.", "Between 0.5 and 5 eV, a small sphere of it in water absorbs with its most prominent peak at 1.19 eV, where its cross-section for each volume is 31 μm² per μm³ and ε is −2.7 + 2.9i for the polarisation that absorbs most. By 5 eV that cross-section has risen further, to 42. The sphere's plasmon needs ε₁ near −3.5 and a small ε₂.", "From 0.43 eV to 0.73 eV the crystal is hyperbolic: ε₁ is negative for one polarisation and positive for another, and in both larger in size than ε₂. The loss matters least at 0.50 eV, where ε is −47 + 13i across c and 16 + 4.0i along c. Its lower end is set by the positive ε₁, and just beyond it ε is 4.4 + 5.9i along c. Its upper end is set by the positive ε₁, and just beyond it ε is 37 + 39i along c."]}, "run_times": {"this_property": ["r²SCAN+rVV10 single point with independent-particle optics (6 atoms, 540 k-points, 59 empty bands, k·p interpolation between the k-points): 13 min on 4 vCPUs (AMD EPYC)."]}}